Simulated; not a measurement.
{"step": "cyclo[C(CH2CH3)(O)CHCHCHCH]* → (EtCp)* + O*", "abbreviations": {"EtCp": "ethylcyclopentadienyl, C7H9"}, "face": "Rh(211)", "about": "Part of a network of reactions for the thermal atomic layer deposition of Rh on itself. The slab was cut from the crystal at rev-vdW-DF2's lattice (a = 3.811 Å), and is 8.4 Å thick, with its lowest 50% of atoms held. It has (111) terraces three atoms wide, between (100) steps. In rev-vdW-DF2's tests of this slab with Cl, CO and an adatom, a finer k-mesh than the energies' moved an energy of adsorption by up to 0.02 eV (1.3%), a wider cell (where the site was the same) by 0.006 eV (0.4%), and more held layers by 0.03 eV (1.7%), where the percentages are of those energies' mean size. The clean slab has no moment in rev-vdW-DF2, but r²SCAN+rVV10 has a magnetic state that is 2 meV an atom lower, which isn't used.", "method": "Plane-wave PAW DFT in our DFT code. rev-vdW-DF2 made the structures and vibrations, from starts that learned potentials proposed, and r²SCAN+rVV10, optB88-vdW and RPBE are single points on those structures. optB88-vdW is close kin to rev-vdW-DF2, so their agreement shows little, and RPBE has no dispersion, so it binds large fragments too weakly. A star marks what is adsorbed. Each fragment is alone in its cell on a clean face, where a film that grows is crowded and rough. Energies are electronic, with no zero-point energy unless they say so. The slab is Rh72, with its lowest 36 atoms held, in a cell of 1.07 nm² by 27.5 Å, with a dipole correction. Its k-mesh is 2×2 shifted for structures and 3×3 for energies, which are extrapolated from a Gaussian smearing of 0.2 eV. Each energy had a search for lower electronic states. rev-vdW-DF2's also tested for a magnet, and the other methods have spin only where it found one. Wavenumbers are with the slab held still, so by the reduced mass the stretch of a bond to one of its atoms is too low, by up to about half where that atom is much the lighter. Reactants and products are each at their lowest found, and apart, from runs that aren't among those timed here. Atoms count as bonded within 1.22 times the sum of their covalent radii plus 0.1 Å, and hollows of different stacking aren't told apart.", "search": "The learned potential PET-MAD began 18 scans and 40 guesses with the bonds half made, and refined the lowest, which it also tried at 24 other places. Another learned potential climbed from 32 copies of the lowest tops. DFT tried 1 of the lowest paths, and a lower one may exist. Moves between sites and conformers are taken to be faster than the step. One calculator jumped between all these structures, which is the likely cause of any warning on its trajectory's energy.", "known_errors": ["Against 15 barriers of small molecules on Ru, Rh, Ir and NiAl, derived from measurements (three are those of functionals that match molecular beams, one of them RPBE), the mean absolute error was 0.41 eV (46% of the mean size) in rev-vdW-DF2, 0.50 (55%) in r²SCAN+rVV10, 0.35 (39%) in optB88-vdW and 0.16 (18%) in RPBE. On average rev-vdW-DF2 put the 7 from the gas 0.56 eV (77%) too low, the 5 splittings on the surface 0.29 eV (31%) too low and the 3 recombinations 0.28 eV (22%) too high. In rev-vdW-DF2, 29 differences between them of over 0.2 eV (0.87 on average) were 58% off, and 86% had the right sign. So rev-vdW-DF2 missed our pass mark (0.2 eV and 25%, with differences under 50% off and 85% right in sign). RPBE met it. Trends between faces are barely tested. No measured case had a halogen, a precursor or a large ligand, or was on Mo or a silicide.", "A random 162 steps were searched again on PET-MAD alone, about three times as hard and from another seed. In rev-vdW-DF2 its top was over 0.1 eV lower (about 14% of a typical barrier) in 24, and that much higher in 11. Only 10 of the lower ones were converged saddles that lead to the products, and those were at most 0.5 eV lower.", "As a test of the program alone, VASP made r²SCAN+rVV10 single points on the same structures for 1099 steps of smaller fragments without spin. Its barriers differed from our DFT code's by a mean 0.004 eV (0.6% of their mean size), and by at most 0.03."], "outcome": "The top is a saddle that was converged on DFT's forces, with a negative curvature along its mode. DFT relaxations from its two sides gave the structures before and after it. Those could stop at 0.05 eV/Å, so either may be a shelf and no true minimum.", "top_above_the_reactants_eV": {"rev-vdW-DF2": 0.44, "r²SCAN+rVV10": 0.4, "optB88-vdW": 0.41, "RPBE": 0.66, "range": "0.26 eV, 54% of their mean size (0.04 eV without RPBE)"}, "reaction_energy_eV": {"rev-vdW-DF2": -0.97, "r²SCAN+rVV10": -1.0, "optB88-vdW": -0.98, "RPBE": -1.08, "range": "0.11 eV, 11% of their mean size (0.03 eV without RPBE)", "signs": "agree"}, "rates": {"about": "By transition-state theory, at kT/h over the highest in free energy of the top and the two sides, with no tunnelling, diffusion or count of equivalent paths. Where two fragments meet, a constant is per site, and is to be multiplied by both coverages. The adsorbate's atoms vibrate harmonically on a rigid slab, with imaginary modes and those under 50 cm⁻¹ raised to that, which understates the entropy of what is loosely bound.", "°C": [200, 300, 400], "forward": {"rev-vdW-DF2_zero_point_change_to_the_top_eV": -0.04, "rev-vdW-DF2_prefactor_over_the_top_at_300_°C_per_s": "6.3e+12", "log10_rate_constant_per_s": {"rev-vdW-DF2": [8.5, 9.3, 9.9], "r²SCAN+rVV10": [9.0, 9.7, 10.2], "optB88-vdW": [8.8, 9.6, 10.1], "RPBE": [6.2, 7.4, 8.2], "range": [2.8, 2.3, 2.0], "range_without_RPBE": [0.5, 0.4, 0.3]}}, "backward": {"rev-vdW-DF2_zero_point_change_to_the_top_eV": 0.01, "rev-vdW-DF2_prefactor_over_the_top_at_300_°C_per_s": "1.2e+12", "log10_rate_constant_per_s": {"rev-vdW-DF2": [-3.1, -0.4, 1.4], "r²SCAN+rVV10": [-3.0, -0.3, 1.5], "optB88-vdW": [-2.9, -0.3, 1.6], "RPBE": [-6.5, -3.3, -1.0], "range": [3.6, 3.0, 2.6], "range_without_RPBE": [0.2, 0.1, 0.2]}}}, "in_rev-vdW-DF2": {"apart": {"cyclo[C(CH2CH3)(O)CHCHCHCH]*": "O to 2 Rh; C to 1 Rh (×4)", "(EtCp)*": "C to 1 Rh (×5)", "O*": "O to 2 Rh"}, "along_the_path": {"before": {"eV_against_the_top_on_the_structures_mesh": -0.29, "parting_C8–O9_Å": 1.47, "bonded": "O to 3 Rh; C to 1 Rh (×4)"}, "top": {"eV_against_the_top_on_the_structures_mesh": 0.0, "parting_C8–O9_Å": 1.93, "bonded": "O to 3 Rh; C to 1 Rh (×4)"}, "after": {"eV_against_the_top_on_the_structures_mesh": -0.52, "parting_C8–O9_Å": 2.93, "bonded": "O to 3 Rh; C to 1 Rh (×4)"}}, "at_the_top": {"bonds_to_the_slab_Å": {"O9–Rh(s)": [2.02, 2.06, 2.08], "C10–Rh(s)": [2.15], "C12–Rh(s)": [2.14], "C14–Rh(s)": [2.15], "C16–Rh(s)": [2.15]}, "own_bonds_Å": {"C1–C5": 1.53, "C5–C8": 1.5, "C8–C10": 1.48, "C10–C12": 1.44, "C12–C14": 1.48, "C8–C16": 1.48, "C14–C16": 1.44}, "bader_charge_e": -0.67, "bader_charges_e": {"C1": 0.02, "C5": 0.06, "C8": 0.13, "O9": -0.78, "C10": -0.09, "C12": -0.08, "C14": -0.08, "C16": -0.09}, "work_function_eV": {"clean": 5.15, "with_it": 4.21}, "d_band_centre_of_the_bonded_atoms_when_clean_eV": -1.76, "largest_move_of_a_slab_atom_Å": 0.1, "wavenumbers_cm-1": "302i 77 106 124 139 173 241 247 343 343 372 407 438 448 573 584 635 736 742 763 769 799 858 868 943 966 989 1031 1040 1043 1128 1179 1234 1241 1294 1311 1351 1358 1362 1400 1431 1443 2891 2904 2916 2982 3011 3080 3089 3098 3106", "structure_Å": "C1 0.00 0.00 2.82; H2 0.73 0.67 3.29; H3 -0.91 0.01 3.44; H4 -0.26 0.43 1.83; C5 0.58 -1.40 2.67; H6 0.74 -1.84 3.68; H7 1.58 -1.37 2.20; C8 -0.27 -2.39 1.92; O9 0.23 -1.75 0.17; C10 0.10 -3.82 1.93; H11 1.10 -4.13 2.26; C12 -1.09 -4.60 2.10; H13 -1.13 -5.60 2.54; C14 -2.24 -3.68 2.10; H15 -3.21 -3.93 2.54; C16 -1.74 -2.34 1.95; H17 -2.27 -1.44 2.28; Rh(s) 1.03 -2.98 -1.31; Rh(s) -1.11 -1.24 -1.31; Rh(s) 1.41 -0.35 -0.66; Rh(s) -0.42 -4.75 0.07; Rh(s) -2.54 -3.02 0.07"}}, "run_times": ["a search for a fragment's poses with the learned potential PET-MAD (89 atoms): 585 s on 16 vCPUs (AMD EPYC).", "a search for a step's saddles with the learned potential PET-MAD (89 atoms): 865 s on 16 vCPUs (AMD EPYC).", "rev-vdW-DF2 search for a saddle and its ends in our DFT code, with the learned potential PET-MAD choosing the steps (89 atoms): 489 s on 16 vCPUs (Intel Xeon).", "rev-vdW-DF2 relaxation of a slab in our DFT code (72 atoms): 34 s on 16 vCPUs (AMD EPYC).", "rev-vdW-DF2 single point on a slab in our DFT code, with a search for lower electronic states, 3 runs (72 to 89 atoms): 21 to 571 s each on 16 vCPUs (AMD EPYC, Intel Xeon).", "r²SCAN+rVV10 single point on a slab in our DFT code, with a search for lower electronic states, 2 runs (72 to 89 atoms): 139 to 189 s each on 16 vCPUs (AMD EPYC).", "optB88-vdW single point on a slab in our DFT code, with a search for lower electronic states, 2 runs (72 to 89 atoms): 38 to 135 s each on 16 vCPUs (AMD EPYC, Intel Xeon).", "RPBE single point on a slab in our DFT code, with a search for lower electronic states, 2 runs (72 to 89 atoms): 29 to 79 s each on 16 vCPUs (AMD EPYC, Intel Xeon).", "searches for saddles and their ends with a learned potential, and not DFT (89 atoms): 18 s on one shared H100.", "rev-vdW-DF2 force constants of an adsorbate by finite differences in our DFT code, 3 runs (89 atoms): 665 to 1,321 s each on 16 vCPUs (AMD EPYC, Intel Xeon)."]}